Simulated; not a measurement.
{"formula": "Eu6PoO12", "space_group": "R-3", "property": "orbital make-up of the electronic states", "method": {"name": "r²SCAN, with Löwdin's projections of the states", "program": "our DFT code", "known_error": "In our tests on 61 crystals, our DFT code and VASP agreed within 0.05 eV on a centre and 1 point on a share nine times in ten, but another choice of orbitals often changes a share by 10 to 60% of itself, and typically moves a centre by 0.1 eV, or by 0.3 for an early metal's d and 0.7 for a metal's p."}, "notes": ["Our DFT code projects the states on free atoms' orbitals, made orthogonal by Löwdin's method, and our own script averages over energy, so counts and shares are approximate.", "A shell's centre is the mean energy of the middle 80% of its filled states, over all its element's atoms, and its marks are the means around their 10% and 90% points. Its count includes its share of the bonds, so a formally empty shell has one too.", "What a shell has below the lowest energy that is counted, as in the 2s bands of N, O and F, is left out, so its count can be short.", "Energies are from the valence-band top, and states are counted down to −12 eV. A shell may have gaps between its marks, so its centre is a mean and needn't be a level. Weight in a distant band can pull a mark far out, and the centre too.", "The shares of the highest filled and the lowest empty state are means over any states that are degenerate with them. Those within 0.3 eV can differ, since a flatter band nearby can outweigh that state.", "The rest of the states lies in shells that aren't named, such as most elements' outer s, or in no orbital, as between the atoms. Most metals' empty p shells aren't projected on, so their neighbours' counts and shares take in part of that weight.", "The d shell of Eu is wide enough to take in part of the neighbours' states, so its weight in the filled states can be too high.", "These states are calculated without spin–orbit coupling, which would split Eu 4f and Po 6p.", "The remaining notes are on the crystal's structure and ground state.", "Nearly all the compounds of Po from which the hull is built are copies of like elements' compounds, so a missing competing phase is likelier than usual.", "r²SCAN puts Eu's filled 4f levels too high, which narrows the gap of a compound of divalent Eu or closes it, and its volume can be 5% too small. It also binds trivalent Eu too weakly, by about 0.6 eV for each Eu atom beyond its usual error, in our test against measurement.", "Beside the open 4f shell of trivalent Ce, Eu or Yb, the gap in r²SCAN usually opens at the 4f levels, and was 4 to 8 times too narrow in our tests on five oxides.", "r²SCAN can choose the wrong magnetic order, or give one to a crystal that really has none."], "caution": "The crystal's structure or ground state is in some doubt; see the notes after the results.", "values": {"filled_shells": {"Eu 5d": {"electrons_per_atom": 1.1, "centre_eV": -3.02, "lower_mark_eV": -4.3, "upper_mark_eV": -1.8}, "Eu 4f": {"electrons_per_atom": 6.2, "centre_eV": -1.01, "lower_mark_eV": -2.1, "upper_mark_eV": -0.4}, "Po 6p": {"electrons_per_atom": 1.3, "centre_eV": -5.55, "lower_mark_eV": -5.8, "upper_mark_eV": -4.8}, "O 2p": {"electrons_per_atom": 4.8, "centre_eV": -2.6, "lower_mark_eV": -4.4, "upper_mark_eV": -1.4}}, "shares_within_0.3_eV_of_the_valence_band_top_percent": {"Eu 4f": 73, "O 2p": 23, "Eu 5d": 2, "the rest": 2}, "shares_within_0.3_eV_of_the_conduction_band_bottom_percent": {"Eu 4f": 85, "O 2p": 10, "Eu 5d": 2, "the rest": 3}, "shares_of_the_highest_filled_state_percent": {"Eu 4f": 56, "O 2p": 40, "Eu 5d": 1, "the rest": 2}, "shares_of_the_lowest_empty_state_percent": {"Eu 4f": 82, "O 2p": 9, "Eu 5d": 4, "the rest": 4}, "other_spins_edge_below_the_valence_band_top_eV": 1.25, "other_spins_edge_above_the_conduction_band_bottom_eV": 0.67, "top_and_bottom_have_opposite_spins": false}, "structure": {"cell": {"a": 10.035, "c": 9.635}, "sites": [["Eu", "18f", 0.0438, 0.2544, 0.6477], ["Po", "3a", 0, 0, 0], ["O", "18f", 0.0315, 0.2246, 0.4009], ["O", "18f", 0.0453, 0.1937, 0.8893]], "relaxed_in": "r²SCAN", "starting_structure": "a guess, made by putting other elements into another crystal's structure, with its cell estimated from like compounds, by learned potentials and a fit to DFT's volumes"}, "ground_state": {"method": "r²SCAN", "program": "our DFT code", "energy_above_hull_meV_per_atom": 0, "magnetic_order": "ferromagnetic"}, "notes_on_the_results": {"notes": ["The remaining notes are on the crystal's structure and ground state.", "Its Eu has a moment of about 6 μB, which marks it as trivalent, or nearly so. The real trivalent ion has no moment in its ground state, since its orbital moment, which is left out here, cancels its spin. r²SCAN also puts its one empty majority-spin 4f level at or just above the Fermi level, which closes any real gap or makes it far too narrow."]}, "run_times": {"this_property": ["Our DFT code, r²SCAN single point with density of states (19 atoms, 5×5×5 k-mesh, 9×9×9 k-mesh for the density of states, spin-polarised): 89 s on 16 vCPUs (Intel Xeon)."]}}